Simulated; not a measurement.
{"formula": "CrH16C8O2Br2", "space_group": "P-1", "property": "magnetic ground state among collinear orders", "method": {"name": "r²SCAN+rVV10", "program": "dft", "known_error": "On insulators without a U in our tests, it told rightly whether a magnet has a net moment or is an antiferromagnet in 124 of 135, missed measured ordered moments by 0.4 μB on average, and gave an order to 9 of 22 that really have none. Its competing phases and elements may have used any of our builds. Put on one zero, their energies agreed within 0.13 meV per atom in nine of ten, but about one magnetic run in fifty ended in another state."}, "notes": ["The moments are spins alone, and a site's is that within a sphere whose radius is about 0.4 of its atom's shortest bond.", "Without a U, the gap in r²SCAN+rVV10 of a compound with moments on an open d shell can be several times too narrow."], "caution": "Some of these results are doubtful; see the notes after them.", "structure": {"cell": {"a": 4.004, "b": 7.376, "c": 9.159, "alpha": 87.61, "beta": 78.24, "gamma": 87.37}, "sites": [["Cr", "1a", 0, 0, 0], ["H", "2i", 0.0728, 0.2422, 0.4534], ["H", "2i", 0.098, 0.0303, 0.6478], ["H", "2i", 0.1175, 0.4613, 0.6374], ["H", "2i", 0.1834, 0.5835, 0.9098], ["H", "2i", 0.2093, 0.3828, 0.1517], ["H", "2i", 0.3634, 0.7527, 0.4605], ["H", "2i", 0.5047, 0.5488, 0.6615], ["H", "2i", 0.5059, 0.9307, 0.6578], ["C", "2i", 0.0634, 0.642, 0.8213], ["C", "2i", 0.1862, 0.7498, 0.5682], ["C", "2i", 0.2339, 0.582, 0.6666], ["C", "2i", 0.2366, 0.9033, 0.6657], ["O", "2i", 0.1007, 0.8386, 0.8169], ["Br", "2i", 0.3901, 0.7917, 0.1277]], "relaxed_in": "r²SCAN+rVV10", "starting_structure": "a measured one from the Crystallography Open Database"}, "values": {"magnetic_order": "antiferromagnetic", "kind_of_order_is_decided_in_this_method": true, "net_moment_μB_per_formula_unit": 0.0, "site_moments_μB": {"Cr": [3.13, -3.13], "Br": [0.03, -0.03]}, "list_of_orders": [{"order": "the ground state's order (spins opposed in all of the Cr–Cr pairs at 4.01 Å, all at 7.37 Å and none at 9.16 Å)", "energy_meV_per_magnetic_atom": -3.8}, {"order": "spins opposed in all of the Cr–Cr pairs at 4.01 Å, all at 7.37 Å and all at 9.16 Å", "energy_meV_per_magnetic_atom": -3.7}, {"order": "spins opposed in all of the Cr–Cr pairs at 4.01 Å, none at 7.37 Å and all at 9.16 Å", "energy_meV_per_magnetic_atom": -3.7}, {"order": "spins opposed in all of the Cr–Cr pairs at 4.01 Å, none at 7.37 Å and none at 9.16 Å", "energy_meV_per_magnetic_atom": -3.7}, {"order": "parallel spins", "energy_meV_per_magnetic_atom": 0}]}, "ground_state": {"method": "r²SCAN+rVV10", "program": "dft", "energy_above_hull_meV_per_atom": 140}, "notes_on_the_results": {"notes": ["By their coarse meshes of k-points, the list's energies can be several meV off.", "Spins are opposed in all of the Cr–Cr pairs at 4.00 Å. The spins form alternating (110) layers, 3.5 Å apart.", "This is the lowest state found from eight collinear starts. The list's distances and energies, per Cr, are from rougher runs with fewer k-points, on the structure relaxed from parallel spins. With the two compared states relaxed and with the full k-points, this state lies 4.4 meV per Cr below parallel spins. The list leaves out further states, from 0.0 up.", "Other spin states of Cr were relaxed from the one that is given, of a net 4 μB per Cr, with any net moment held. They kept its symmetry, so another distortion could lower them. The state of 2 μB lies 1023 meV per Cr higher. Removing the spin costs 2.9 eV with no atom moved, so that wasn't relaxed."]}}